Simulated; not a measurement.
{"material": "amorphous SiO₂/largely crystalline HfO₂ with an oxide layer of 75% Sr and 25% Mo", "family": "dipole layers between amorphous silica and largely crystalline hafnia", "design": {"dopant": "Sr", "codopant": "Mo", "share": 25}, "added_cations_1e14_per_cm2": {"Mo": 1.81, "Sr": 5.44}, "method": "Learned potentials made this structure. NEP89 quenched the two films, and PET-MAD relaxed them, and then, with every mass set to 25 u, melted the middle of the stack at 5000 K, held it at 3200 K for 4.5 ps, cooled it to 1400 K in 9 ps and then to 100 K, and relaxed it. r²SCAN at 500 eV (PAW, Γ point, dipole correction) then relaxed it for up to 12 steps, towards 0.12 eV/Å. Atoms tagged 0 stayed where the potentials put them, and those tagged 2 moved as one body. The undoped stacks' and crystalline oxides' values were calculated beforehand in the DFT code, with the same PAW files. A threshold shift is the vacuum step of a blank, which is the same stack with a layer of HfO₂, less this stack's.", "check_against_measurements": "This method missed its check: for six elements, differences between mean shifts were 0.32 V off, where 0.25 was allowed and predicting no change gives 0.44. That supports a large change's direction, and not its size. The other quantities are unchecked. No measured shift was compared for Mo. Measured with Sr alone, in other stacks: the most negative of five caps of unknown dose (Kirsch et al., Applied Physics Letters, 2008), whose shifts were 0.25 to 0.6 V in size (Sivasubramani et al., VLSI Symposium 2007).", "limits": "There is no silicon channel, gate metal or fixed charge, and the layer was put at the interface by hand. The potentials have no explicit long-range electrostatics. PET-MAD's energies favour large dipoles more than r²SCAN's do, so it probably exaggerates differences between layers. The slab's free faces can set its gap. The melt's height is fixed by an assumed volume for each oxide, which the added thickness mostly repeats.", "note": "This is one small glass. Its step scatters from glass to glass by 0.6 to 1.2 V, depending on the layer, so only the mean of many is a prediction. A state's shares are as the DFT code divides it among the atoms, and another division would give other shares.", "zero_of_the_shifts": "The blank only adds HfO₂ to HfO₂, which should shift nothing, yet its vacuum step lies 0.26 ± 0.05 V from that of the stack with no layer, for an unknown cause. So the zero of these shifts is unsure by about that much, and those from the blank were mostly more negative than the measured ones.", "threshold_shift_of_all_cells_V": {"mean": -0.851, "standard_error": 0.081, "cells": 127, "mean_from_the_stack_with_no_layer": -0.588}, "r2SCAN": {"vacuum_step_hafnia_less_silica_eV": -0.689, "slab_gap_eV": 2.675, "highest_filled_state_shares": {"Si": 0.0, "O": 0.95, "Hf": 0.05, "Sr": 0.0, "Mo": 0.0}, "lowest_empty_state_shares": {"Si": 0.0, "O": 0.42, "Hf": 0.04, "Sr": 0.01, "Mo": 0.53}, "threshold_shift_V": -0.704, "largest_force_left_eV_per_angstrom": 0.424, "dopants": {"Mo": {"effective_coordination_number": 3.91, "oxygen_bond_angstrom": 1.766, "share_of_its_oxygens_on_Si": 0.12, "share_of_its_oxygens_on_Hf": 0.12}, "Sr": {"effective_coordination_number": 5.19, "oxygen_bond_angstrom": 2.517, "share_of_its_oxygens_on_Si": 0.59, "share_of_its_oxygens_on_Hf": 0.36}}, "Si_O_Si_bridges": 42, "oxygens_on_one_Si": 12, "O_O_bonds": 0}, "structure_from_the_learned_potentials": {"cell_angstrom": [10.5, 10.5, 29.0], "elements": "Si O O O O O O O O O Si Si O Si O O O O O Si O O Si Si Si O O Si O O O O O Si Si Si Si O O O Si O Si O O Si O Si O O O O O O O Si Si O O Si O Si Si O O Si O O O O O Si Hf Hf O Hf Hf O O O Hf O Hf O O O O O O O O O O O Hf Hf O O O O O O O O O O O Hf O O O Hf O Hf Hf O Hf O O Hf O Hf Hf O O Hf O O Hf O O Hf Hf O Hf O O O Hf O Hf O O Hf O O O O Sr Mo O O O O O Mo Sr Sr Sr O Sr O Sr O", "tags": "01001000000011111010000110011010001111010101011010101011001001100001111011121212221222222221112211222112122112121211121212221112211121211112122111111111111111111111", "positions_angstrom": [[1.001, 0.464, 6.014], [0.423, 9.243, 9.844], [0.733, 9.462, 5.387], [10.414, 1.648, 5.672], [0.153, 8.6, 12.342], [9.079, 9.995, 8.351], [3.467, 5.588, 7.226], [7.79, 6.24, 5.026], [2.524, 7.428, 5.401], [0.857, 7.606, 7.339], [3.625, 1.691, 6.477], [9.263, 5.832, 5.608], [9.071, 10.443, 11.226], [1.832, 9.474, 16.462], [5.372, 9.056, 12.197], [7.787, 8.526, 12.777], [6.438, 6.75, 11.538], [1.061, 4.887, 7.575], [8.936, 7.563, 10.525], [0.24, 6.236, 7.968], [2.949, 3.075, 6.964], [9.174, 3.035, 7.705], [0.988, 7.881, 5.736], [9.195, 5.897, 10.386], [4.337, 3.528, 10.215], [4.939, 6.402, 5.078], [7.831, 2.153, 5.648], [9.294, 1.572, 10.807], [0.175, 6.129, 9.574], [4.55, 7.909, 7.158], [4.94, 2.177, 9.614], [6.599, 3.22, 7.705], [0.977, 0.293, 7.62], [2.572, 4.368, 7.838], [6.697, 8.359, 11.551], [0.04, 10.498, 8.868], [3.792, 2.3, 13.049], [7.087, 9.149, 10.197], [10.41, 6.859, 5.016], [2.793, 9.723, 12.218], [3.802, 6.824, 6.193], [8.063, 2.29, 9.938], [9.294, 2.764, 6.082], [8.259, 4.884, 9.424], [5.089, 1.95, 5.81], [5.187, 6.165, 10.65], [2.951, 4.008, 9.398], [7.906, 3.385, 8.682], [2.227, 2.06, 13.202], [3.947, 0.714, 7.711], [3.215, 10.334, 16.394], [9.305, 6.053, 7.233], [0.01, 1.385, 9.697], [6.349, 5.993, 7.188], [5.497, 4.638, 10.138], [4.233, 10.141, 11.736], [7.565, 9.588, 8.682], [6.233, 4.165, 5.251], [3.856, 3.346, 11.749], [6.339, 5.727, 5.581], [6.504, 0.295, 8.456], [4.989, 0.698, 8.953], [9.779, 8.922, 11.075], [2.498, 0.951, 5.566], [7.126, 8.416, 7.662], [6.422, 2.822, 6.118], [9.533, 4.225, 5.356], [9.852, 2.338, 12.074], [5.37, 7.152, 9.37], [4.689, 0.986, 12.546], [4.379, 10.229, 10.104], [5.906, 7.376, 7.893], [0.024, 0.113, 18.529], [8.814, 2.898, 19.878], [3.754, 6.229, 11.291], [8.732, 6.967, 23.555], [1.731, 8.108, 19.912], [1.729, 8.221, 21.971], [3.399, 6.852, 19.746], [1.732, 0.246, 22.166], [3.481, 9.633, 22.455], [5.231, 8.221, 21.973], [6.849, 5.43, 18.91], [10.485, 5.817, 23.979], [3.481, 3.01, 23.926], [8.732, 5.494, 22.169], [10.482, 8.257, 23.928], [5.23, 2.97, 21.97], [6.978, 3.009, 23.925], [6.981, 8.259, 23.93], [3.483, 0.57, 23.979], [0.472, 10.327, 16.373], [3.585, 4.102, 20.257], [1.343, 5.343, 13.764], [3.482, 4.382, 22.455], [10.482, 9.632, 22.457], [3.537, 1.572, 20.148], [7.142, 0.955, 16.344], [10.482, 3.009, 23.924], [6.981, 0.57, 23.984], [1.732, 2.972, 21.97], [5.151, 1.32, 18.224], [1.863, 4.084, 18.374], [3.482, 5.819, 23.982], [1.86, 9.128, 18.109], [8.731, 8.221, 21.973], [5.234, 0.246, 22.165], [5.258, 8.008, 19.795], [10.373, 1.614, 19.997], [5.23, 5.496, 22.166], [0.628, 6.775, 18.982], [6.981, 9.632, 22.459], [3.469, 9.378, 20.246], [1.733, 6.966, 23.553], [5.236, 2.665, 19.832], [5.296, 4.044, 18.271], [6.841, 10.488, 18.592], [8.731, 0.245, 22.17], [5.194, 9.282, 18.196], [5.232, 1.717, 23.553], [6.86, 6.837, 20.161], [8.731, 1.717, 23.555], [5.231, 6.967, 23.555], [6.98, 5.82, 23.979], [6.657, 9.53, 20.297], [3.546, 0.155, 18.573], [7.183, 1.695, 19.667], [10.482, 0.57, 23.98], [1.733, 1.719, 23.553], [9.474, 1.957, 14.864], [0.11, 5.32, 16.35], [1.622, 6.188, 15.44], [6.98, 4.383, 22.454], [8.645, 4.61, 18.51], [10.483, 4.382, 22.454], [0.036, 4.127, 20.266], [6.899, 4.059, 20.367], [5.337, 6.524, 18.118], [3.636, 5.302, 18.502], [1.734, 5.497, 22.163], [0.109, 5.083, 18.331], [3.478, 8.26, 23.925], [8.731, 2.971, 21.971], [1.779, 2.664, 19.874], [0.271, 9.479, 20.207], [9.405, 2.207, 17.761], [1.804, 1.255, 18.398], [3.194, 5.543, 16.48], [0.67, 0.269, 13.504], [8.435, 2.162, 16.235], [6.769, 8.688, 15.485], [1.829, 8.189, 15.491], [9.284, 7.327, 14.94], [7.676, 3.726, 15.936], [4.6, 2.706, 14.37], [7.668, 7.646, 14.429], [5.158, 0.202, 15.084], [2.063, 7.779, 11.108], [9.368, 4.641, 14.055], [6.917, 6.046, 14.361], [1.29, 3.911, 11.77], [8.688, 10.046, 18.159], [5.291, 4.561, 15.574], [9.558, 5.248, 11.773]]}, "structure_after_r2SCAN": {"cell_angstrom": [10.5, 10.5, 29.0], "elements": "Si O O O O O O O O O Si Si O Si O O O O O Si O O Si Si Si O O Si O O O O O Si Si Si Si O O O Si O Si O O Si O Si O O O O O O O Si Si O O Si O Si Si O O Si O O O O O Si Hf Hf O Hf Hf O O O Hf O Hf O O O O O O O O O O O Hf Hf O O O O O O O O O O O Hf O O O Hf O Hf Hf O Hf O O Hf O Hf Hf O O Hf O O Hf O O Hf Hf O Hf O O O Hf O Hf O O Hf O O O O Sr Mo O O O O O Mo Sr Sr Sr O Sr O Sr O", "tags": "01001000000011111010000110011010001111010101011010101011001001100001111011121212221222222221112211222112122112121211121212221112211121211112122111111111111111111111", "positions_angstrom": [[1.001, 0.464, 6.014], [0.455, 9.245, 9.872], [0.733, 9.462, 5.387], [10.414, 1.648, 5.672], [0.002, 8.629, 12.424], [9.079, 9.995, 8.351], [3.467, 5.588, 7.226], [7.79, 6.24, 5.026], [2.524, 7.428, 5.401], [0.857, 7.606, 7.339], [3.625, 1.691, 6.477], [9.263, 5.832, 5.608], [9.036, 10.415, 11.184], [1.756, 8.684, 15.998], [5.39, 8.999, 12.186], [7.772, 8.431, 12.855], [6.484, 6.709, 11.508], [1.061, 4.887, 7.575], [8.943, 7.564, 10.512], [0.24, 6.236, 7.968], [2.949, 3.075, 6.964], [9.174, 3.035, 7.705], [0.988, 7.881, 5.736], [9.201, 5.907, 10.364], [4.34, 3.502, 10.2], [4.939, 6.402, 5.078], [7.831, 2.153, 5.648], [9.23, 1.519, 10.76], [0.154, 6.088, 9.56], [4.55, 7.909, 7.158], [4.934, 2.142, 9.616], [6.599, 3.22, 7.705], [0.977, 0.293, 7.62], [2.572, 4.368, 7.838], [6.738, 8.321, 11.565], [0.06, 10.463, 8.878], [3.692, 2.181, 12.932], [7.092, 9.129, 10.203], [10.41, 6.859, 5.016], [2.789, 9.5, 12.273], [3.802, 6.824, 6.193], [8.019, 2.253, 9.899], [9.294, 2.764, 6.082], [8.247, 4.864, 9.441], [5.089, 1.95, 5.81], [5.204, 6.159, 10.641], [2.954, 3.994, 9.389], [7.906, 3.385, 8.682], [2.121, 1.946, 13.009], [3.947, 0.714, 7.711], [3.112, 9.571, 15.978], [9.305, 6.053, 7.233], [0.002, 1.369, 9.708], [6.349, 5.993, 7.188], [5.492, 4.616, 10.148], [4.164, 9.969, 11.669], [7.565, 9.588, 8.682], [6.233, 4.165, 5.251], [3.822, 3.306, 11.717], [6.339, 5.727, 5.581], [6.504, 0.295, 8.456], [4.976, 0.658, 8.958], [9.817, 8.908, 11.042], [2.498, 0.951, 5.566], [7.126, 8.416, 7.662], [6.422, 2.822, 6.118], [9.533, 4.225, 5.356], [9.712, 2.366, 12.006], [5.388, 7.128, 9.364], [4.562, 0.877, 12.411], [4.349, 10.144, 10.054], [5.906, 7.376, 7.893], [-0.086, -0.925, 18.142], [8.662, 1.933, 19.464], [3.81, 6.237, 11.343], [8.596, 5.906, 23.104], [1.68, 7.063, 19.429], [1.593, 7.16, 21.52], [3.369, 5.816, 19.44], [1.596, -0.814, 21.714], [3.345, 8.572, 22.004], [5.095, 7.16, 21.522], [6.661, 4.404, 18.433], [10.348, 4.756, 23.528], [3.345, 1.95, 23.475], [8.596, 4.434, 21.718], [10.346, 7.196, 23.476], [5.094, 1.91, 21.518], [6.841, 1.948, 23.474], [6.845, 7.199, 23.479], [3.347, -0.491, 23.528], [0.4, 9.541, 15.944], [3.351, 3.051, 19.843], [1.388, 5.018, 13.502], [3.346, 3.321, 22.003], [10.346, 8.571, 22.006], [3.455, 0.532, 19.706], [7.114, 0.405, 16.045], [10.346, 1.948, 23.473], [6.844, -0.491, 23.533], [1.596, 1.911, 21.518], [5.023, 0.326, 17.709], [1.751, 2.932, 17.86], [3.346, 4.759, 23.531], [1.772, 8.131, 17.593], [8.595, 7.161, 21.522], [5.097, -0.815, 21.714], [5.149, 6.998, 19.35], [10.17, 0.559, 19.536], [5.094, 4.435, 21.715], [0.947, 5.607, 18.23], [6.845, 8.571, 22.008], [3.303, 8.343, 19.8], [1.597, 5.906, 23.102], [5.116, 1.648, 19.366], [5.047, 3.078, 17.909], [6.717, 9.468, 18.055], [8.594, -0.816, 21.719], [5.023, 8.27, 17.764], [5.096, 0.656, 23.102], [6.686, 5.79, 19.7], [8.595, 0.657, 23.103], [5.095, 5.906, 23.104], [6.844, 4.76, 23.528], [6.549, 8.539, 19.796], [3.442, -0.849, 18.15], [7.076, 0.706, 19.101], [10.346, -0.491, 23.529], [1.597, 0.658, 23.102], [9.172, 1.596, 14.486], [-0.2, 4.294, 15.89], [1.294, 5.521, 15.3], [6.844, 3.322, 22.003], [8.544, 3.812, 18.274], [10.346, 3.322, 22.003], [-0.038, 3.074, 19.811], [6.746, 3.018, 19.913], [5.18, 5.531, 17.583], [3.391, 4.312, 18.126], [1.598, 4.436, 21.712], [0.015, 3.958, 17.845], [3.342, 7.2, 23.474], [8.595, 1.91, 21.52], [1.66, 1.625, 19.447], [0.135, 8.326, 19.715], [9.392, 1.647, 17.35], [1.67, 0.196, 18.037], [2.887, 4.818, 16.179], [0.625, 0.185, 13.52], [8.255, 1.728, 15.954], [6.922, 8.28, 15.587], [1.829, 7.473, 14.926], [9.46, 7.013, 14.949], [7.325, 3.241, 15.788], [4.478, 2.539, 14.276], [7.859, 7.4, 14.424], [4.98, 0.06, 14.897], [1.947, 7.24, 12.39], [9.009, 4.052, 13.676], [7.102, 5.816, 14.195], [1.217, 3.695, 11.473], [8.592, 9.142, 17.652], [5.116, 4.618, 15.167], [9.581, 5.27, 11.752]]}, "run_times": ["melt and quench of 2 cells with the learned potential PET-MAD, 64 runs (164 atoms): 2,013 to 4,847 s each on 4 vCPUs (AMD EPYC, Intel Xeon).", "r²SCAN relaxation, 128 runs (164 atoms): 104 to 1,006 s each on 16 vCPUs (AMD EPYC, Intel Xeon).", "HSE06 single point, 4 runs (164 atoms): 482 to 941 s each on 16 vCPUs (AMD EPYC, Intel Xeon)."]}